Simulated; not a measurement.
{"formula": "Rb2NaAl6F21", "space_group": "C2", "property": "point defect", "of": {"defect": "F vacancy", "site": ["F", "4c", 0.1401, 0.7172, 0.12]}, "method": {"name": "HSE06 supercell at one k-point, with the atoms held where r²SCAN left them after a search in PBEsol, and corrected for its size", "program": "VASP 6.6.1, with our DFT code for the band gap and the permittivities, and pydefect 0.10.1 for the correction", "known_error": "Seven anion vacancies' levels were 0.5 eV from measured ones on average."}, "notes": ["The remaining notes are on the crystal's structure and ground state.", "The gap of a halide in r²SCAN is typically 25 to 35% too narrow, by our tests."], "caution": "Some of these results are doubtful; see the notes after them.", "structure": {"cell": {"a": 12.044, "b": 6.976, "c": 10.148, "beta": 113.19}, "sites": [["Rb", "4c", 0.1369, 0, 0.9066], ["Na", "2a", 0, 0.4787, 0], ["Al", "4c", 0.0635, 0.4653, 0.6909], ["Al", "4c", 0.1867, 0.7162, 0.3069], ["Al", "4c", 0.1867, 0.2156, 0.3099], ["F", "2b", 0, 0.5127, 0.5], ["F", "4c", 0.0347, 0.6492, 0.2863], ["F", "4c", 0.0525, 0.2841, 0.3395], ["F", "4c", 0.1076, 0.224, 0.1252], ["F", "4c", 0.1231, 0.4226, 0.8757], ["F", "4c", 0.1454, 0.9649, 0.3118], ["F", "4c", 0.1401, 0.7172, 0.12], ["F", "4c", 0.1603, 0.2835, 0.6642], ["F", "4c", 0.1754, 0.6498, 0.7119], ["F", "4c", 0.2305, 0.7047, 0.4989], ["F", "4c", 0.2308, 0.4658, 0.3133]], "relaxed_in": "r²SCAN", "starting_structure": "a calculated one from the Open Quantum Materials Database"}, "values": {"host_band_gap_eV": 9.56, "stable_charges": [1, 0, -1], "transition_levels": [{"charges": "+1/0", "above_valence_band_eV": 7.38, "below_conduction_band_eV": 2.19}, {"charges": "0/-1", "above_valence_band_eV": 8.24, "below_conduction_band_eV": 1.32}]}, "ground_state": {"method": "r²SCAN", "program": "our DFT code", "energy_above_hull_meV_per_atom": 1, "magnetic_order": "none"}, "notes_on_the_results": {"notes": ["By its imaginary polar vibration the perfect crystal would distort at 0 K, and these numbers are for the undistorted form.", "Charges from +1 to −1 were calculated, in a supercell of 90 atoms whose images lie 10.1 Å apart. There, at one mean-value k-point, away from Γ, VASP relaxed seven defect structures with PBEsol, and then, with r²SCAN, the best at each charge that the defect held. A relaxation stops, often at its first step in the second functional, once it is predicted to gain under 4 meV more in the first or 8 meV in the second, and that gain is counted. One that runs out of steps may have up to 50 meV left. The size correction (after Kumagai and Oba) uses a static permittivity taken as 4.8 to 11.7 by axis. In our DFT code's perturbation theory with r²SCAN a polar vibration is imaginary, at 25i cm⁻¹, so the crystal has no static permittivity of its own, and that vibration is taken as real and very soft. Of three sites it is on the one that is lowest at a charge of +1, by 0.36 and 0.50 eV in PBEsol. Its other charges were started only there, and on another site its levels may differ. Of the eleven sites that F has, only three were calculated.", "VASP then ran HSE06 on three of the defect's structures and on the perfect cell, with the atoms held. Those are the states that were stable in r²SCAN or might become so, and the hybrid hasn't tested any other charge. The valence-band top is the perfect cell's highest level, moved by r²SCAN's step from its k-point to the true top, and the gap of 9.6 eV is HSE06's by our DFT code.", "As the Fermi level rises through the gap, the defect's charge goes from +1 to 0, then −1. (+1/0) lies 7.38 eV above the valence-band top and 2.19 eV below the conduction-band bottom. (0/−1) lies 8.24 eV above the valence-band top and 1.32 eV below the conduction-band bottom.", "Counting from the valence-band top, the study from r²SCAN's energies, in the same gap, has (+1/0) at 7.28 eV; (0/−1) at 8.39 eV.", "At a charge of +1, its nearest Al (at first 1.75 Å away) moves about 0.3 Å outwards. At a charge of 0, with one unpaired electron and 47% of the atoms' spin on one Al, its nearest Al (at first 1.75 Å away) moves by under 0.05 Å on average. At a charge of −1, its nearest Al (at first 1.75 Å away) moves about 0.35 Å inwards.", "HSE06 often makes so wide a gap too narrow, by a few tenths of an eV or, in the widest, by over 2 eV, so levels may lie further from one edge or both than is given, and one just inside the true gap may be missed."]}, "run_times": {"this_property": ["Our DFT code, r²SCAN single point (30 atoms, 24 k-points): 16 s on 4 vCPUs (Intel Xeon).", "Our DFT code, HSE06 single point with band energies (30 atoms, 15 k-points, bands at 1 k-point): 95 s on 16 vCPUs (Intel Xeon).", "Our DFT code, r²SCAN single point with band energies (30 atoms, 63 k-points, bands at 4 k-points): 8 s on 16 vCPUs (AMD EPYC).", "Our DFT code, r²SCAN DFPT Γ-point phonons, permittivity and Born charges with their ground state (30 atoms, 24 k-points, further k-points of its own for the field's response): 1.7 min on 16 vCPUs (Intel Xeon).", "pydefect, finite-size charge corrections, 8 runs: 2 to 4 s each on 4 vCPUs, summing to 19 s.", "Its runs, timed or not, include those on the perfect crystal, and the semilocal search for the defect's structures."]}}